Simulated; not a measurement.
{"formula": "ErMoO4Br", "space_group": "P-1", "property": "orbital make-up of the electronic states", "method": {"name": "r²SCAN, with Löwdin's projections of the states", "program": "our DFT code", "known_error": "In our tests on 61 crystals, our DFT code and VASP agreed within 0.05 eV on a centre and 1 point on a share nine times in ten, but another choice of orbitals often changes a share by 10 to 60% of itself, and typically moves a centre by 0.1 eV, or by 0.3 for an early metal's d and 0.7 for a metal's p."}, "notes": ["Our DFT code projects the states on free atoms' orbitals, made orthogonal by Löwdin's method, and our own script averages over energy, so counts and shares are approximate.", "A shell's centre is the mean energy of the middle 80% of its filled states, over all its element's atoms, and its marks are the means around their 10% and 90% points. Its count includes its share of the bonds, so a formally empty shell has one too.", "What a shell has below the lowest energy that is counted, as in the 2s bands of N, O and F, is left out, so its count can be short.", "Energies are from the valence-band top, and states are counted down to −12 eV. A shell may have gaps between its marks, so its centre is a mean and needn't be a level. Weight in a distant band can pull a mark far out, and the centre too.", "The shares of the highest filled and the lowest empty state are means over any states that are degenerate with them. Those within 0.3 eV can differ, since a flatter band nearby can outweigh that state.", "The rest of the states lies in shells that aren't named, such as most elements' outer s, or in no orbital, as between the atoms. Most metals' empty p shells aren't projected on, so their neighbours' counts and shares take in part of that weight.", "The d shell of Er is wide enough to take in part of the neighbours' states, so its weight in the filled states can be too high.", "These states are calculated without spin–orbit coupling, which would split Br 4p.", "The remaining notes are on the crystal's structure and ground state.", "Er is calculated as trivalent, with its 4f electrons held in the core, so their moment and levels are left out. Its PAW file is pslibrary's, regenerated with an added f projector that was set by agreement with VASP.", "The gap in r²SCAN is usually too narrow, but the 4f levels that are left out, above all Pr's and Tb's, can really lie inside a wide gap, and make the real one narrower still."], "caution": "The crystal's structure or ground state is in some doubt; see the notes after the results.", "values": {"filled_shells": {"Er 5d": {"electrons_per_atom": 1.2, "centre_eV": -3.88, "lower_mark_eV": -5.9, "upper_mark_eV": -1.5}, "Mo 4d": {"electrons_per_atom": 3.4, "centre_eV": -5.39, "lower_mark_eV": -6.1, "upper_mark_eV": -4.3}, "O 2p": {"electrons_per_atom": 4.7, "centre_eV": -3.73, "lower_mark_eV": -5.8, "upper_mark_eV": -2.0}, "Br 4p": {"electrons_per_atom": 5.4, "centre_eV": -1.31, "lower_mark_eV": -3.0, "upper_mark_eV": -0.6}}, "shares_within_0.3_eV_of_the_valence_band_top_percent": {"Br 4p": 93, "Er 5d": 4, "O 2p": 2, "the rest": 2}, "shares_within_0.3_eV_of_the_conduction_band_bottom_percent": {"Mo 4d": 54, "O 2p": 27, "Er 5d": 14, "Br 4p": 1, "the rest": 4}, "shares_of_the_highest_filled_state_percent": {"Br 4p": 93, "Er 5d": 4, "O 2p": 2, "the rest": 1}, "shares_of_the_lowest_empty_state_percent": {"Mo 4d": 53, "O 2p": 22, "Er 5d": 20, "Br 4p": 2, "the rest": 3}}, "structure": {"cell": {"a": 6.906, "b": 7.174, "c": 10.743, "alpha": 102.63, "beta": 107.96, "gamma": 95.22}, "sites": [["Er", "2i", 0.1217, 0.3353, 0.2341], ["Er", "2i", 0.1668, 0.0998, 0.7314], ["Mo", "2i", 0.2251, 0.817, 0.1335], ["Mo", "2i", 0.2713, 0.5849, 0.6264], ["O", "2i", 0.0898, 0.0095, 0.1841], ["O", "2i", 0.1483, 0.6289, 0.1988], ["O", "2i", 0.1562, 0.7781, 0.703], ["O", "2i", 0.1544, 0.7364, 0.9576], ["O", "2i", 0.1668, 0.5033, 0.4483], ["O", "2i", 0.2288, 0.393, 0.697], ["O", "2i", 0.463, 0.3458, 0.3318], ["O", "2i", 0.5071, 0.1088, 0.796], ["Br", "2i", 0.2363, -0.0072, 0.478], ["Br", "2i", 0.314, 0.2801, 0.0169]], "relaxed_in": "r²SCAN", "starting_structure": "a calculated one from the Materials Project"}, "ground_state": {"method": "r²SCAN", "program": "our DFT code", "energy_above_hull_meV_per_atom": 0, "magnetic_order_without_4f_moments": "none"}, "notes_on_the_results": {"notes": ["The remaining notes are on the crystal's structure and ground state.", "Learned potentials relaxed some other structures of this formula and put them higher, and DFT didn't calculate them, so one may still be lower."]}, "run_times": {"this_property": ["Our DFT code, r²SCAN single point with density of states (28 atoms, 48 k-points, 432-point k-mesh for the density of states): 2.1 min on 16 vCPUs (AMD EPYC)."]}}